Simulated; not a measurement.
{"formula": "Sr2PtO3", "space_group": "Immm", "property": "orbital make-up of the electronic states", "method": {"name": "r²SCAN, with Löwdin's projections of the states", "program": "our DFT code", "known_error": "In our tests on 61 crystals, our DFT code and VASP agreed within 0.05 eV on a centre and 1 point on a share nine times in ten, but another choice of orbitals often changes a share by 10 to 60% of itself, and typically moves a centre by 0.1 eV, or by 0.3 for an early metal's d and 0.7 for a metal's p."}, "notes": ["Our DFT code projects the states on free atoms' orbitals, made orthogonal by Löwdin's method, and our own script averages over energy, so counts and shares are approximate.", "A shell's centre is the mean energy of the middle 80% of its filled states, over all its element's atoms, and its marks are the means around their 10% and 90% points. Its count includes its share of the bonds, so a formally empty shell has one too.", "What a shell has below the lowest energy that is counted, as in the 2s bands of N, O and F, is left out, so its count can be short.", "Energies are from the valence-band top, and states are counted down to −12 eV. A shell may have gaps between its marks, so its centre is a mean and needn't be a level. Weight in a distant band can pull a mark far out, and the centre too.", "The shares of the highest filled and the lowest empty state are means over any states that are degenerate with them. Those within 0.3 eV can differ, since a flatter band nearby can outweigh that state.", "The rest of the states lies in shells that aren't named, such as most elements' outer s, or in no orbital, as between the atoms. Most metals' empty p shells aren't projected on, so their neighbours' counts and shares take in part of that weight.", "The empty d shell of Sr is projected on for the shares, and not for the counts.", "The d shell of Sr is wide enough to take in part of the neighbours' states, so its weight in the filled states can be too high.", "These states are calculated without spin–orbit coupling, which would split Pt 5d."], "caution": "The crystal's structure or ground state is in some doubt; see the notes after the results.", "values": {"filled_shells": {"Pt 5d": {"electrons_per_atom": 8.3, "centre_eV": -3.02, "lower_mark_eV": -5.9, "upper_mark_eV": -0.6}, "O 2p": {"electrons_per_atom": 5.2, "centre_eV": -3.53, "lower_mark_eV": -5.9, "upper_mark_eV": -1.1}}, "shares_within_0.3_eV_of_the_valence_band_top_percent": {"Pt 5d": 55, "O 2p": 41, "Sr 4d": 2, "the rest": 2}, "shares_within_0.3_eV_of_the_conduction_band_bottom_percent": {"Pt 5d": 61, "O 2p": 13, "Sr 4d": 3, "the rest": 23}, "shares_of_the_highest_filled_state_percent": {"Pt 5d": 51, "O 2p": 45, "Sr 4d": 1, "the rest": 2}, "shares_of_the_lowest_empty_state_percent": {"Pt 5d": 64, "O 2p": 10, "Sr 4d": 3, "the rest": 22}}, "structure": {"cell": {"a": 3.579, "b": 4.001, "c": 12.78}, "sites": [["Sr", "4i", 0, 0, 0.3532], ["Pt", "2a", 0, 0, 0], ["O", "2d", 0.5, 0, 0.5], ["O", "4i", 0, 0, 0.1611]], "relaxed_in": "r²SCAN", "starting_structure": "a calculated one from the Alexandria database"}, "ground_state": {"method": "r²SCAN", "program": "our DFT code", "energy_above_hull_meV_per_atom": 22, "magnetic_order": "none"}, "notes_on_the_results": {"notes": ["The remaining notes are on the crystal's structure and ground state.", "In our tests on compounds of Rh, Ir, Pd, Pt or Au with oxygen or a halogen, so narrow a gap in r²SCAN was typically 45 to 65% narrower than HSE06's, which may itself be too wide."]}, "run_times": {"this_property": ["Our DFT code, r²SCAN single point with density of states, 2 runs (6 atoms, 9×9×9 k-mesh, 16×16×16 k-mesh for the density of states): 8 to 13 s each on 16 vCPUs (AMD EPYC).", "Of these, the runs added for the analysis of the shells (methods run: r²SCAN) used 3.5 vCPU-minutes.", "Of these, the runs added for the analysis of the band edges (methods run: r²SCAN) used 2.1 vCPU-minutes.", "A calculation may also rest on runs that weren't added for it."]}}